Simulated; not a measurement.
{"material": "amorphous SiO₂/largely crystalline HfO₂ with an oxide layer of 50% V and 50% Y", "family": "dipole layers between amorphous silica and largely crystalline hafnia", "design": {"dopant": "V", "codopant": "Y", "share": 50}, "added_cations_1e14_per_cm2": {"V": 3.63, "Y": 3.63}, "method": "Learned potentials made this structure. NEP89 quenched the two films, and PET-MAD relaxed them, and then, with every mass set to 25 u, melted the middle of the stack at 5000 K, held it at 3200 K for 4.5 ps, cooled it to 1400 K in 9 ps and then to 100 K, and relaxed it. r²SCAN at 500 eV (PAW, Γ point, dipole correction) then relaxed it for up to 12 steps, towards 0.12 eV/Å. Atoms tagged 0 stayed where the potentials put them, and those tagged 2 moved as one body. The undoped stacks' and crystalline oxides' values were calculated beforehand in the DFT code, with the same PAW files. A threshold shift is the vacuum step of a blank, which is the same stack with a layer of HfO₂, less this stack's.", "check_against_measurements": "This method missed its check: for six elements, differences between mean shifts were 0.32 V off, where 0.25 was allowed and predicting no change gives 0.44. That supports a large change's direction, and not its size. The other quantities are unchecked. No measured shift was compared for V. Measured with Y alone, in other stacks: −0.14 V for 0.1 nm of its oxide, and −0.22 V for 0.7 nm (Zheng et al., IEEE Transactions on Electron Devices, 2022).", "limits": "There is no silicon channel, gate metal or fixed charge, and the layer was put at the interface by hand. The potentials have no explicit long-range electrostatics. PET-MAD's energies favour large dipoles more than r²SCAN's do, so it probably exaggerates differences between layers. The slab's free faces can set its gap. The melt's height is fixed by an assumed volume for each oxide, which the added thickness mostly repeats.", "note": "This is one small glass. Its step scatters from glass to glass by 0.6 to 1.2 V, depending on the layer, so only the mean of many is a prediction. A state's shares are as the DFT code divides it among the atoms, and another division would give other shares.", "zero_of_the_shifts": "The blank only adds HfO₂ to HfO₂, which should shift nothing, yet its vacuum step lies 0.26 ± 0.05 V from that of the stack with no layer, for an unknown cause. So the zero of these shifts is unsure by about that much, and those from the blank were mostly more negative than the measured ones. This layer's mean shift is negative from the blank and positive from the stack with no layer, so the calculation doesn't show which way it moves a threshold.", "threshold_shift_of_all_cells_V": {"mean": -0.261, "standard_error": 0.068, "cells": 127, "mean_from_the_stack_with_no_layer": 0.007}, "r2SCAN": {"vacuum_step_hafnia_less_silica_eV": -1.807, "slab_gap_eV": 3.112, "highest_filled_state_shares": {"O": 0.95, "Si": 0.02, "Hf": 0.0, "Y": 0.02, "V": 0.0}, "lowest_empty_state_shares": {"O": 0.29, "Si": 0.0, "Hf": 0.02, "Y": 0.02, "V": 0.66}, "threshold_shift_V": -0.12, "largest_force_left_eV_per_angstrom": 0.065, "dopants": {"V": {"effective_coordination_number": 3.92, "oxygen_bond_angstrom": 1.705, "share_of_its_oxygens_on_Si": 0.19, "share_of_its_oxygens_on_Hf": 0.38}, "Y": {"effective_coordination_number": 5.05, "oxygen_bond_angstrom": 2.239, "share_of_its_oxygens_on_Si": 0.5, "share_of_its_oxygens_on_Hf": 0.17}}, "Si_O_Si_bridges": 42, "oxygens_on_one_Si": 12, "O_O_bonds": 0}, "structure_from_the_learned_potentials": {"cell_angstrom": [10.5, 10.5, 30.0], "elements": "O O O O Si O O Si Si Si O O Si O O O O Si Si O O O O O Si Si O Si O O O O O Si Si Si O Si Si Si Si O O O O O O Si O O O O O O O O O O Si Si Si O O Si O O Si O O O Si O O O O O Hf O O Hf O O O O Hf O O O O O O O Hf O Hf O Hf O O Hf O O Hf Hf Hf Hf O Hf Hf O O Hf O O Hf O O O O O O Hf Hf O Hf O O O O O Hf Hf Hf O O Hf O Hf O O Hf O O O Y O O O O O O O V O O O O O O O Y V Y O O V Y V", "tags": "101101000001100010010001011001010111111110001101100101011110111010010001211112222122122111112211122211121112211212122121211121121212222212211222111111111111111111111111", "positions_angstrom": [[2.119, 5.874, 10.586], [8.428, 9.501, 7.597], [1.175, 2.627, 9.844], [0.173, 1.879, 17.653], [6.46, 1.243, 6.12], [9.091, 7.954, 11.923], [7.334, 5.438, 5.837], [0.918, 10.482, 6.634], [5.293, 10.36, 8.365], [8.407, 6.592, 6.296], [3.147, 2.494, 6.203], [8.73, 4.918, 12.668], [7.544, 8.025, 11.431], [2.041, 4.934, 6.173], [6.105, 4.55, 8.087], [6.341, 0.931, 7.713], [4.93, 10.232, 9.932], [0.314, 2.493, 8.447], [7.405, 8.448, 8.292], [2.246, 9.937, 10.076], [0.814, 1.424, 7.357], [8.409, 8.034, 5.465], [5.873, 8.886, 7.904], [4.605, 5.216, 10.35], [0.693, 5.272, 7.041], [3.697, 9.393, 10.6], [3.818, 9.594, 12.18], [3.574, 0.929, 6.248], [9.287, 2.164, 8.84], [5.245, 2.678, 9.763], [3.861, 0.274, 7.724], [9.414, 0.018, 16.688], [2.281, 0.068, 5.736], [0.806, 9.489, 9.467], [9.991, 1.486, 16.224], [10.171, 5.26, 12.084], [3.425, 6.506, 12.643], [0.844, 6.448, 9.811], [9.064, 1.239, 10.157], [7.212, 5.042, 12.102], [9.921, 7.9, 13.31], [7.872, 6.982, 7.788], [10.147, 10.115, 5.686], [5.003, 0.852, 5.45], [3.884, 7.794, 10.303], [0.552, 8.007, 10.025], [0.218, 3.897, 7.706], [6.348, 2.307, 10.927], [1.689, 1.585, 12.258], [9.927, 5.966, 6.27], [1.153, 6.205, 8.269], [6.988, 6.476, 11.408], [7.592, 0.254, 5.46], [0.521, 1.375, 14.972], [3.555, 4.084, 8.214], [7.474, 1.196, 10.404], [0.307, 6.395, 13.097], [7.054, 3.771, 11.134], [0.727, 2.562, 11.416], [6.264, 4.364, 6.455], [3.608, 6.348, 11.013], [10.048, 10.432, 9.938], [10.11, 5.628, 10.503], [4.898, 4.13, 9.127], [9.702, 2.024, 11.446], [6.743, 2.852, 6.006], [3.355, 4.049, 6.588], [0.739, 4.005, 12.253], [0.94, 9.397, 7.838], [4.732, 4.597, 5.9], [8.635, 9.6, 5.987], [7.564, 8.519, 9.882], [4.726, 9.456, 22.734], [8.483, 9.192, 18.742], [0.503, 9.46, 18.893], [6.456, 4.438, 19.607], [7.06, 2.802, 16.805], [7.495, 0.709, 24.494], [2.197, 9.454, 22.528], [0.955, 2.456, 24.116], [7.494, 7.712, 24.506], [8.588, 4.133, 20.955], [7.494, 4.205, 24.5], [5.051, 4.21, 24.543], [4.347, 0.865, 19.006], [5.051, 7.704, 24.545], [4.73, 2.458, 22.729], [8.753, 7.721, 20.903], [8.385, 0.659, 20.73], [0.948, 7.607, 20.619], [3.481, 4.197, 20.898], [5.298, 2.579, 17.789], [6.2, 2.457, 24.123], [9.973, 9.455, 22.737], [4.583, 3.937, 19.162], [0.732, 5.097, 15.945], [7.384, 2.568, 20.372], [5.053, 0.708, 24.545], [7.446, 5.965, 22.545], [6.198, 9.456, 24.126], [8.758, 6.168, 18.787], [3.457, 7.753, 20.873], [9.717, 0.556, 18.836], [0.949, 5.957, 24.119], [1.805, 2.593, 20.48], [1.902, 9.538, 20.389], [3.227, 0.687, 20.838], [3.612, 7.706, 23.014], [6.194, 5.957, 24.126], [10.143, 7.572, 16.927], [0.641, 0.961, 20.322], [8.859, 7.708, 23.027], [3.93, 5.927, 18.963], [7.444, 9.458, 22.541], [7.677, 5.879, 20.344], [4.728, 5.958, 22.726], [10.307, 4.21, 24.547], [0.981, 4.361, 20.296], [2.248, 7.71, 24.492], [5.463, 2.14, 20.222], [9.975, 5.96, 22.733], [2.185, 5.947, 20.33], [7.369, 9.274, 20.42], [4.527, 8.845, 14.882], [3.614, 4.208, 23.011], [3.022, 2.511, 18.906], [8.017, 2.03, 18.529], [2.201, 2.459, 22.528], [5.679, 9.886, 19.606], [2.248, 4.203, 24.485], [4.631, 7.913, 19.189], [3.616, 0.707, 23.011], [8.862, 4.208, 23.026], [10.308, 0.708, 24.546], [9.977, 2.46, 22.733], [0.953, 9.454, 24.118], [2.161, 7.154, 15.497], [8.865, 0.708, 23.023], [2.248, 0.704, 24.482], [1.353, 6.459, 18.399], [10.077, 7.631, 19.11], [2.198, 5.963, 22.532], [10.306, 7.705, 24.55], [7.45, 2.462, 22.539], [2.654, 8.581, 13.728], [4.412, 0.197, 17.025], [5.85, 2.724, 15.081], [3.068, 0.372, 14.305], [0.606, 8.957, 13.424], [6.71, 9.011, 12.353], [6.218, 4.973, 13.385], [5.697, 1.735, 12.246], [5.696, 4.412, 14.953], [6.282, 7.442, 20.212], [4.178, 5.009, 15.267], [6.67, 10.156, 15.568], [8.894, 7.871, 14.527], [6.753, 4.724, 16.311], [3.245, 9.431, 18.908], [2.625, 3.049, 14.351], [2.25, 5.192, 14.158], [1.02, 6.556, 16.656], [8.304, 8.704, 16.345], [5.749, 8.19, 17.344], [8.723, 2.383, 15.808], [5.258, 9.462, 16.266], [5.548, 10.442, 13.321], [1.97, 1.574, 14.016]]}, "structure_after_r2SCAN": {"cell_angstrom": [10.5, 10.5, 30.0], "elements": "O O O O Si O O Si Si Si O O Si O O O O Si Si O O O O O Si Si O Si O O O O O Si Si Si O Si Si Si Si O O O O O O Si O O O O O O O O O O Si Si Si O O Si O O Si O O O Si O O O O O Hf O O Hf O O O O Hf O O O O O O O Hf O Hf O Hf O O Hf O O Hf Hf Hf Hf O Hf Hf O O Hf O O Hf O O O O O O Hf Hf O Hf O O O O O Hf Hf Hf O O Hf O Hf O O Hf O O O Y O O O O O O O V O O O O O O O Y V Y O O V Y V", "tags": "101101000001100010010001011001010111111110001101100101011110111010010001211112222122122111112211122211121112211212122121211121121212222212211222111111111111111111111111", "positions_angstrom": [[2.174, 5.896, 10.592], [8.428, 9.501, 7.597], [1.204, 2.571, 9.832], [0.53, 1.595, 17.733], [6.46, 1.243, 6.12], [9.22, 7.925, 11.925], [7.334, 5.438, 5.837], [0.918, 10.482, 6.634], [5.293, 10.36, 8.365], [8.407, 6.592, 6.296], [3.147, 2.494, 6.203], [8.884, 4.811, 12.674], [7.665, 7.988, 11.443], [2.041, 4.934, 6.173], [6.105, 4.55, 8.087], [6.341, 0.931, 7.713], [4.95, 10.245, 9.932], [0.314, 2.493, 8.447], [7.405, 8.448, 8.292], [2.274, 9.904, 10.081], [0.814, 1.424, 7.357], [8.409, 8.034, 5.465], [5.873, 8.886, 7.904], [4.66, 5.22, 10.336], [0.693, 5.272, 7.041], [3.734, 9.38, 10.591], [3.915, 9.523, 12.17], [3.574, 0.929, 6.248], [9.287, 2.164, 8.84], [5.257, 2.689, 9.783], [3.861, 0.274, 7.724], [9.791, -0.232, 16.687], [2.281, 0.068, 5.736], [0.826, 9.472, 9.466], [10.339, 1.271, 16.293], [10.316, 5.155, 12.072], [3.567, 6.456, 12.617], [0.882, 6.436, 9.814], [9.081, 1.222, 10.151], [7.359, 4.985, 12.148], [10.118, 7.799, 13.266], [7.872, 6.982, 7.788], [10.147, 10.115, 5.686], [5.003, 0.852, 5.45], [3.935, 7.789, 10.263], [0.569, 7.987, 10.021], [0.218, 3.897, 7.706], [6.371, 2.302, 10.932], [1.724, 1.417, 12.23], [9.927, 5.966, 6.27], [1.153, 6.205, 8.269], [7.117, 6.434, 11.494], [7.592, 0.254, 5.46], [0.868, 1.25, 15.036], [3.555, 4.084, 8.214], [7.492, 1.188, 10.411], [0.479, 6.3, 13.041], [7.104, 3.748, 11.161], [0.792, 2.449, 11.409], [6.264, 4.364, 6.455], [3.676, 6.351, 10.979], [10.068, 10.417, 9.934], [10.194, 5.553, 10.504], [4.898, 4.13, 9.127], [9.744, 1.983, 11.447], [6.743, 2.852, 6.006], [3.355, 4.049, 6.588], [0.878, 3.895, 12.234], [0.94, 9.397, 7.838], [4.732, 4.597, 5.9], [8.635, 9.6, 5.987], [7.603, 8.469, 9.888], [5.138, 9.033, 22.702], [8.866, 8.811, 18.716], [0.885, 9.082, 18.89], [6.88, 4.019, 19.488], [7.402, 2.576, 16.834], [7.907, 0.286, 24.462], [2.609, 9.031, 22.496], [1.367, 2.033, 24.084], [7.907, 7.289, 24.474], [8.972, 3.717, 20.928], [7.907, 3.782, 24.468], [5.464, 3.787, 24.511], [4.746, 0.454, 18.986], [5.464, 7.281, 24.513], [5.143, 2.035, 22.697], [9.153, 7.312, 20.867], [8.78, 0.246, 20.702], [1.35, 7.188, 20.58], [3.894, 3.792, 20.865], [5.683, 2.13, 17.766], [6.612, 2.034, 24.091], [10.386, 9.032, 22.705], [4.969, 3.521, 19.126], [1.023, 4.82, 15.827], [7.764, 2.16, 20.346], [5.465, 0.286, 24.513], [7.858, 5.542, 22.513], [6.611, 9.033, 24.094], [9.208, 5.723, 18.784], [3.871, 7.337, 20.839], [10.102, 0.193, 18.847], [1.362, 5.534, 24.087], [2.207, 2.188, 20.452], [2.307, 9.12, 20.361], [3.63, 0.266, 20.806], [4.024, 7.283, 22.982], [6.607, 5.534, 24.094], [10.431, 7.242, 16.909], [1.032, 0.568, 20.331], [9.271, 7.285, 22.996], [4.313, 5.521, 18.925], [7.857, 9.035, 22.509], [8.081, 5.452, 20.298], [5.141, 5.535, 22.694], [10.719, 3.787, 24.515], [1.392, 3.96, 20.27], [2.66, 7.286, 24.46], [5.84, 1.766, 20.204], [10.387, 5.537, 22.701], [2.584, 5.543, 20.285], [7.756, 8.858, 20.393], [4.802, 8.623, 14.796], [4.027, 3.784, 22.979], [3.421, 2.099, 18.885], [8.377, 1.634, 18.518], [2.614, 2.036, 22.496], [6.078, 9.486, 19.58], [2.66, 3.78, 24.453], [5.029, 7.492, 19.134], [4.029, 0.284, 22.979], [9.275, 3.786, 22.994], [10.72, 0.285, 24.514], [10.39, 2.037, 22.701], [1.366, 9.031, 24.086], [2.406, 6.929, 15.462], [9.277, 0.285, 22.991], [2.66, 0.281, 24.45], [1.723, 6.09, 18.324], [10.449, 7.254, 19.091], [2.611, 5.54, 22.5], [10.718, 7.282, 24.518], [7.862, 2.039, 22.507], [2.853, 8.446, 13.742], [4.658, -0.175, 16.995], [6.211, 2.512, 15.096], [3.33, 0.244, 14.281], [0.811, 8.847, 13.401], [6.848, 8.992, 12.364], [6.432, 4.874, 13.486], [5.714, 1.723, 12.25], [5.941, 4.2, 15.014], [6.697, 7.027, 20.13], [4.385, 4.714, 15.296], [6.957, 9.912, 15.598], [9.141, 7.693, 14.518], [6.958, 4.499, 16.408], [3.632, 8.997, 18.882], [2.906, 2.895, 14.148], [2.498, 5.033, 14.065], [1.308, 6.246, 16.613], [8.611, 8.488, 16.348], [6.051, 7.853, 17.266], [9.081, 2.18, 15.874], [5.55, 9.15, 16.208], [5.666, 10.411, 13.309], [2.207, 1.421, 13.946]]}, "run_times": ["melt and quench of 2 cells with the learned potential PET-MAD, 64 runs (168 atoms): 2,280 to 5,525 s each on 4 vCPUs (AMD EPYC, Intel Xeon).", "r²SCAN relaxation, 128 runs (168 atoms): 89 to 735 s each on 16 vCPUs (AMD EPYC, Intel Xeon).", "HSE06 single point, 4 runs (168 atoms): 454 to 712 s each on 16 vCPUs (AMD EPYC)."]}